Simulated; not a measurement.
{"formula": "La2ScTe2S2", "space_group": "I4/mmm", "property": "orbital make-up of the electronic states", "method": {"name": "r²SCAN+rVV10, with Löwdin's projections of the states", "program": "our DFT code", "known_error": "In our tests on 61 crystals, our DFT code and VASP agreed within 0.05 eV on a centre and 1 point on a share nine times in ten, but another choice of orbitals often changes a share by 10 to 60% of itself, and typically moves a centre by 0.1 eV, or by 0.3 for an early metal's d and 0.7 for a metal's p."}, "notes": ["Our DFT code projects the states on free atoms' orbitals, made orthogonal by Löwdin's method, and our own script averages over energy, so counts and shares are approximate.", "A shell's centre is the mean energy of the middle 80% of its filled states, over all its element's atoms, and its marks are the means around their 10% and 90% points. Its count includes its share of the bonds, so a formally empty shell has one too.", "Energies are from the Fermi level, and states are counted down to −12 eV, or −17 for La 5d, Sc 3d, Te 5s, Te 5p and S 3p. A shell may have gaps between its marks, so its centre is a mean and needn't be a level. Weight in a distant band can pull a mark far out, and the centre too.", "Densities of states are of both spins, and are converged to about 5%, except beside narrow peaks and in dips. Those at the Fermi level are averaged over about 0.1 eV, so beside a steep edge they take in its tail.", "The rest of the states lies in shells that aren't named, such as most elements' outer s, or in no orbital, as between the atoms. Most metals' empty p shells aren't projected on, so their neighbours' counts and shares take in part of that weight.", "The d shells of La and Sc are wide enough to take in part of the neighbours' states, so their weight in the filled states and at the Fermi level can be too high.", "The f shell of La is empty in the free atom, so its count is mixed in from other states, and its weight in the filled states and at the Fermi level depends much on the projection.", "These states are calculated without spin–orbit coupling, which would split Te 5p."], "structure": {"cell": {"a": 4.82, "c": 16.365}, "sites": [["La", "4e", 0, 0, 0.3781], ["Sc", "2a", 0, 0, 0], ["Te", "4e", 0, 0, 0.1795], ["S", "4c", 0, 0.5, 0]], "relaxed_in": "r²SCAN+rVV10", "starting_structure": "a calculated one from the Alexandria database"}, "values": {"filled_shells": {"La 5d": {"electrons_per_atom": 1.8, "centre_eV": null, "lower_mark_eV": null, "upper_mark_eV": -1.1}, "La 4f": {"electrons_per_atom": 0.2, "centre_eV": -2.59, "lower_mark_eV": -5.2, "upper_mark_eV": -0.1}, "Sc 3d": {"electrons_per_atom": 1.9, "centre_eV": null, "lower_mark_eV": null, "upper_mark_eV": -0.2}, "Te 5s": {"electrons_per_atom": 1.7, "centre_eV": -11.96, "lower_mark_eV": -12.2, "upper_mark_eV": -11.6}, "Te 5p": {"electrons_per_atom": 4.6, "centre_eV": -3.47, "lower_mark_eV": -4.9, "upper_mark_eV": -2.4}, "S 3p": {"electrons_per_atom": 4.7, "centre_eV": -5.02, "lower_mark_eV": -6.3, "upper_mark_eV": -3.1}}, "states_at_the_fermi_level_per_eV_per_atom": 0.56, "mean_states_per_eV_per_atom_in_ranges_from_the_fermi_level": {"−1.5 to 0 eV": 0.096, "−0.3 to 0 eV": 0.37, "0 to 0.3 eV": 0.95, "0 to 1.5 eV": 3.26}, "shares_at_the_fermi_level_percent": {"La 5d": 41, "Sc 3d": 29, "La 4f": 17, "Te 5p": 3, "S 3p": 1, "Te 5s": 1, "the rest": 7}, "states_at_the_fermi_level_per_eV_per_atom_of_its_element": {"La 5d": 0.81, "La 4f": 0.34, "Sc 3d": 1.15, "Te 5s": 0.015, "Te 5p": 0.06, "S 3p": 0.028}}, "ground_state": {"method": "r²SCAN+rVV10", "program": "our DFT code", "energy_above_hull_meV_per_atom": 86, "magnetic_order": "none"}, "notes_on_the_results": {"notes": ["Part of La 5d lies far down, among the s bands, which pull its lower mark down to −10.9 eV, and can pull its centre too, which comes out at −4.48 eV, so neither is given as a value.", "Part of Sc 3d lies far down, among the s bands, which pull its lower mark down to −10.4 eV, and can pull its centre too, which comes out at −4.34 eV, so neither is given as a value.", "Within 1.5 eV of the Fermi level the density of states, per eV and atom and averaged over about 0.1 eV, is highest (10.33) at +0.90 eV. It stays above half of that from +0.78 to +1.08 eV. Unaveraged, it is under 0.002, as in a gap or a very light band, from about −1.84 to −0.89 eV."]}, "run_times": {"this_property": ["Our DFT code, r²SCAN+rVV10 single point with density of states (7 atoms, 8×8×8 k-mesh, 14×14×14 k-mesh for the density of states): 10 s on 16 vCPUs (AMD EPYC)."]}}